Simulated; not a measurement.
{"formula": "TiTa5Nb4", "space_group": "P4/mmm", "property": "plasma frequency and Fermi velocity", "method": {"name": "r²SCAN", "program": "The DFT code and BoltzTraP2 26.3.1", "known_error": "In our tests on 28 metals, its plasma frequencies missed the measured ones by 13% in the median and were mostly too high, most of all in the magnets Fe and FeSn, at 1.7 and 2.6 times the measured."}, "notes": ["BoltzTraP2 interpolated the bands from 2520 irreducible k-points. The sums over the Fermi surface are at 300 K, without spin–orbit coupling. The plasma frequency is Drude's, unscreened. All electrons are taken to have one mean free path λ, which isn't calculated. Correlations that make electrons heavier are left out.", "These are the figures of the magnetic order that is given, and can change much with that order."], "caution": "The crystal's structure or ground state is in some doubt; see the notes after the results.", "structure": {"cell": {"a": 3.31, "c": 16.421}, "sites": [["Ti", "1a", 0, 0, 0], ["Ta", "1d", 0.5, 0.5, 0.5], ["Ta", "2h", 0.5, 0.5, 0.1008], ["Ta", "2h", 0.5, 0.5, 0.2984], ["Nb", "2g", 0, 0, 0.1986], ["Nb", "2g", 0, 0, 0.3998]], "relaxed_in": "r²SCAN", "starting_structure": "a calculated one from the Alexandria database"}, "values": {"plasma_frequency_eV": 5.77, "rms_fermi_velocity_1e5_m_per_s": 4.2, "resistivity_times_mean_free_path_1e-16_ohm_m2": 6.69, "lowest_plasma_frequency_eV": 4.01, "highest_plasma_frequency_eV": 6.47, "resistivity_times_mean_free_path_along_best_axis_1e-16_ohm_m2": 5.34, "resistivity_times_mean_free_path_along_worst_axis_1e-16_ohm_m2": 13.5}, "ground_state": {"method": "r²SCAN", "program": "dft", "energy_above_hull_meV_per_atom": 30, "magnetic_order": "antiferromagnetic"}, "notes_on_the_results": {"notes": ["The plasma frequency is 6.47 eV in the ab plane and 4.01 along c, with a root mean square of 5.77. On their own k-mesh, these sums have 1.30 states per eV and atom at the Fermi level.", "The resistivity times λ is 5.34 × 10⁻¹⁶ Ω m² in the ab plane and 13.5 along c, with a harmonic mean of 6.69.", "The remaining notes are on the crystal's structure and ground state.", "Another structure of this formula, one from Alexandria in space group C2/m, lies 5 meV per atom below the crystal.", "Only some starts reach its moments, and DFT often gives such a metal moments that the real one lacks, so this one's may not be real."]}, "run_times": {"this_property": ["r²SCAN single point with band energies, 20 runs (20 atoms, 256 k-points, spin-polarised): from 42 s (bands at 30 k-points) to 5.2 min (bands at 360 k-points) on 16 vCPUs, summing to 36 min.", "BoltzTraP2, band interpolation and Boltzmann transport, 6 runs (20 atoms): from 9 s (40 bands, 30 irreducible k-points) to 1.9 min (46 bands, 2,520 irreducible k-points) on 4 vCPUs (AMD EPYC), summing to 3.2 min.", "Together these used 9.7 vCPU-hours."]}}